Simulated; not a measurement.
{"formula": "SrHgPaCl6", "space_group": "P-31c", "property": "electric field gradients and quadrupole couplings", "method": {"name": "r²SCAN+rVV10", "program": "dft", "known_error": "These runs use the DFT code's usual PAW data, as the ground state did."}, "notes": ["The gradients are for atoms at rest. Vzz is the tensor's principal value of largest size. A coupling is the size of eQVzz/h, for the isotope's tabulated quadrupole moment Q (Stone, IAEA, INDC(NDS)-0833, 2021).", "Spin–orbit coupling is left out, which can move the gradients at and beside Hg and Pa. In our tests it moved some heavy elements' by next to nothing, and Bi's in Bi₂Se₃ by over half.", "We haven't compared a gradient at Hg with measurement, so the known error doesn't cover it.", "The gradients are those of the magnetic state, whose order, uneven filling of the orbitals or slight distortion can give a site a gradient or an asymmetry that the structure's symmetry forbids. Where it makes a site's atoms differ, the largest is given. An NQR line leaves out the hyperfine field of that order, which would split it.", "The remaining notes are on the crystal's structure and ground state.", "Few compounds of Pa have been made, so a missing competing phase is likelier than usual.", "A partly filled 5f shell has several states in r²SCAN, and a calculation can end in one that is up to 0.1 eV per atom above the lowest, with another gap and another ranking of the magnetic orders.", "r²SCAN puts the filled 5f levels of protactinium too high and the empty ones too low, so the real gap may be much wider than r²SCAN's, as it was by 1.5 to 2 eV in our tests of three dioxides.", "With spin–orbit coupling a gap in r²SCAN+rVV10 is usually too narrow, so it needn't be nearer the real one than the gap without.", "r²SCAN+rVV10 can choose the wrong magnetic order, or give one to a crystal that really has none."], "caution": "The crystal's structure or ground state is in some doubt; see the notes after the results.", "structure": {"cell": {"a": 7.498, "c": 13.298}, "sites": [["Sr", "2c", "1/3", "2/3", 0.25], ["Hg", "2b", 0, 0, 0], ["Pa", "2d", "2/3", "1/3", 0.25], ["Cl", "12i", 0.0243, 0.4047, 0.6337]], "relaxed_in": "r²SCAN+rVV10", "starting_structure": "a calculated one from the Alexandria database"}, "values": {"sites": {"Sr": {"Vzz_1e21_V_per_m2": 1.48, "asymmetry": 0.0, "isotope": "87Sr", "quadrupole_coupling_size_MHz": 10.9, "highest_NQR_line_MHz": 1.82}, "Hg": {"Vzz_1e21_V_per_m2": 0.99, "asymmetry": 0.0, "Vzz_axis": "along c", "isotope": "201Hg", "quadrupole_coupling_size_MHz": 9.3, "highest_NQR_line_MHz": 4.65}, "Pa": {"Vzz_1e21_V_per_m2": null}, "Cl": {"Vzz_1e21_V_per_m2": 2.96, "asymmetry": 0.5, "isotope": "35Cl", "quadrupole_coupling_size_MHz": 5.84, "highest_NQR_line_MHz": 3.04}}}, "ground_state": {"method": "r²SCAN+rVV10", "program": "dft", "energy_above_hull_meV_per_atom": 136, "magnetic_order": "ferromagnetic", "kind_of_order_is_decided_in_this_method": false}, "notes_on_the_results": {"notes": ["In 10²¹ V/m², Vzz comes out as −1.21 (asymmetry 0.00) at Pa. That isn't given as a value, since the f shell may be partly filled, and this calculation can't be relied on for which of its orbitals are filled.", "The remaining notes are on the crystal's structure and ground state.", "The crystal's relaxation moved far from the starting structure.", "The crystal's strongest bonds, judged by their lengths, formed layers before its relaxation, and now form a three-dimensional network.", "The ground state's moments on protactinium are the spins alone, without the orbital moments that spin–orbit coupling brings. The real moments on protactinium, and their order, may be quite different, or they may vanish.", "The magnetic order is undecided, since the lowest states are too close to rank with confidence. The spins lie 7.5 Å or more apart and hardly couple, so they would be paramagnetic at all but the lowest temperatures."]}, "run_times": {"this_property": ["r²SCAN+rVV10 single point with electric field gradients (18 atoms, 75 k-points, spin-polarised): 2.5 min on 4 vCPUs (Intel Xeon)."]}}